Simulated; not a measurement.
{"formula": "RbAlTe2", "space_group": "I4/mcm", "property": "refractive index and optical absorption", "method": {"name": "r²SCAN+rVV10 by independent particles, moved to HSE06's gap, without excitons, local fields, phonons or spin–orbit coupling", "program": "dft", "known_error": "In our tests on 54 crystals with direct gaps over 1.2 eV, it missed the refractive index measured below the gap by 3% on average, while Abbe numbers were about a quarter too high, and absorption near the edge was often only half the measured."}, "notes": ["If p, d or f levels of Te form a band edge, spin–orbit coupling mixes them, which can brighten a weak or forbidden transition, though not one that parity forbids, and can shrink the spread between polarisations.", "The onsets share the error of HSE06's gap. In our tests on 150 semiconductors to which it gave 1 to 4 eV, HSE06 missed the measured gap by 0.3 eV on average, and was up to about 1 eV too narrow in ionic ones.", "Coordinates of k are in the reciprocal axes of the conventional cell.", "The remaining notes are on the crystal's structure and ground state.", "The gap in r²SCAN+rVV10 is typically 20 to 30% too narrow, by our tests.", "With spin–orbit coupling a gap in r²SCAN+rVV10 is usually too narrow, so it needn't be nearer the real one than the gap without."], "structure": {"cell": {"a": 8.787, "c": 6.982}, "sites": [["Rb", "4a", 0, 0, 0.25], ["Al", "4b", 0, 0.5, 0.25], ["Te", "8h", 0.1605, 0.6605, 0]], "relaxed_in": "r²SCAN+rVV10", "starting_structure": "a calculated one, made by putting other elements into a structure from the Materials Project or the Crystallography Open Database and relaxing it with the learned potential PET-OMat"}, "values": {"refractive_index_at_long_wavelengths": 2.38, "electronic_permittivity": 5.69, "refractive_index_at_589_nm": 2.55, "refractive_index_at_589_nm_by_polarisation": {"across c": 2.46, "along c": 2.7}, "birefringence_at_long_wavelengths": 0.195, "birefringence_at_589_nm": 0.241, "abbe_number": null, "onset_of_direct_absorption_at_1_per_μm_eV": 3.36, "onset_above_band_gap_eV": 0.79, "onset_of_direct_absorption_at_10_per_μm_eV": 3.65, "direct_absorption_at_589_nm_per_μm": 0, "efficiency_of_an_ideal_solar_cell_0.5_μm_thick_by_direct_absorption_percent": 1.6}, "ground_state": {"method": "r²SCAN+rVV10", "program": "dft", "energy_above_hull_meV_per_atom": 0, "magnetic_order": "none"}, "notes_on_the_results": {"notes": ["Every transition is moved up by 0.38 eV, which makes the least direct gap 2.71 eV, as in HSE06. The band gap in HSE06 is 2.57 eV, and without phonons nothing is absorbed between the two.", "The transition across r²SCAN+rVV10's least direct gap, at the zone-boundary point k = (1, 0, 0), is forbidden or nearly so: its Kane energy 2|p|²/m is under 0.01 eV. The first transition at that point whose mean Kane energy is 1 eV or more lies 1.48 eV higher.", "Direct absorption that is under 1 per μm, but can still matter in a thick piece, begins at the least direct gap of 2.71 eV.", "Some polarisation reaches 1 per μm at 3.34 eV, and at 3.44 eV all of them do, a spread of 0.09 eV. By axis, it is first reached at 3.34 eV across c and 3.44 eV along c.", "Up to 10 eV, the mean ε₂, smoothed by 0.1 eV, has a peak of 13 at 5.7 eV.", "The mean index rises by 0.1377 from 656 to 486 nm, for an Abbe number of 11.2, which doesn't count, since the crystal absorbs at or near those wavelengths.", "Sunlight (AM1.5G) offers 5.4 mA/cm² above the band gap of 2.57 eV, of which a film 500 nm thick on a mirror, with no reflection at its front, absorbs 0.8 by direct transitions. With only the radiative loss of a perfect absorber with that gap, a film's efficiency would be 1.6%.", "Spin–orbit coupling, which is left out, narrows the band gap by 0.27 eV, but hardly changes the least direct one."]}, "run_times": {"this_property": ["HSE06 single point with band energies (8 atoms, 45 k-points, bands at 3 k-points): 9 s on 16 vCPUs (AMD EPYC).", "r²SCAN+rVV10 single point with independent-particle optics (8 atoms, 4×4×4 k-mesh, 91 bands, k·p interpolation between the k-points): 38 s on 4 vCPUs (Intel Xeon).", "r²SCAN+rVV10 single point with independent-particle optics (8 atoms, 4×4×4 k-mesh, 1 k-point for the optics, 17 empty bands): 20 s on 4 vCPUs (Intel Xeon).", "Together these used 6.3 vCPU-minutes."]}}